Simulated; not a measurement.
{"material": "amorphous Ti₃₅Zr₃₃Si₃₂ oxide", "family": "amorphous high-κ oxides", "design": {"base": "Zr", "second": "Ti", "second_percent": 35, "third": "Si", "third_percent": 32, "fourth": null, "fourth_percent": 0, "nitrogen": 0}, "nominal_atomic_percent": {"O": 66.67, "Si": 10.67, "Ti": 11.67, "Zr": 11.0}, "method": "One cell of this glass, which learned potentials quenched from the melt and DFT then relaxed. One cell's values scatter about the glass's. Springs kept the hot anions from pairing. So fast a quench leaves more disorder than a real glass has, and the composition may really crystallise or unmix. VASP then calculated the cells in r²SCAN+rVV10 at one k-point, without spin. A cell counts as relaxed if no force is over 0.15 eV/Å. A learned potential proposes how the ions follow a strain or a field, and directions in which it slides are pinned. That can leave one cell's modulus a fifth too high. The moduli are Voigt's averages, an upper bound. Neighbours are counted within 1.32 times the cation's usual distance to its three nearest anions, and their means are over the cations. The mean bond length averages each kind of bond's median. The formation energy is from the elements' crystals and molecules, whose runs had their own cutoff and k-meshes, with no correction. The electrons' responses are plain r²SCAN's. The spectrum is of independent electrons on a finer mesh, with the empty bands raised by HSE06's shift. Tauc's line is fitted where α is 30,000 to 200,000 per cm, and no gap is given where it ends well below the cells' lowest transitions. The index is at 633 nm, from ε∞ in a finite field, with that spectrum's dispersion.", "check_against_measurements": {"summary": "Against measurements on dense films and bulk glasses of oxides and oxynitrides, this method's mean error, and its root-mean-square error in a change, were: density 1% low and 5% (45 cases); Young's modulus 18% low and 21% (29 cases); index 1% high and 3% (34 cases); dielectric constant κ 3% low and 37% (76 cases); Tauc gap 13% low and 23% (31 cases, and 1 with no value). Over amorphous materials of all sorts, they were 1% high and 2% for 50 bond lengths, and 1% high and 13% for 53 coordination numbers. No formation energy or thermal conductivity was compared.", "properties": {"density": {"bar": "met", "least_change_taken_as_resolved": "12%"}, "Young's modulus": {"bar": "missed, with an error in a change of 21% (23% among films), against a bar of 11% and 64% for predicting no change", "least_change_taken_as_resolved": "26%"}, "refractive index": {"bar": "missed, with an error in a change of 4.1% among films, against a bar of 3.5% and 19% for predicting no change", "least_change_taken_as_resolved": "7%"}, "dielectric constant κ": {"bar": "missed, with an error in a change of 37% (45% among films), against a bar of 15% and 90% for predicting no change", "least_change_taken_as_resolved": "57%"}, "Tauc gap": {"bar": "missed, with an error in a change of 23%, against a bar of 9% and 39% for predicting no change", "least_change_taken_as_resolved": "26%"}, "mean bond length": {"bar": "missed, with an error in a change of 2.7% among films, against a bar of 2% and 22% for predicting no change", "least_change_taken_as_resolved": "4%"}, "mean coordination number": {"bar": "missed, with an error in a change of 13% (15% among films), against a bar of 10% and 69% for predicting no change", "least_change_taken_as_resolved": "17%"}}}, "known_limit": "In the comparison with measurements, five of nine films with much La or Zr had a calculated κ of 1.6 to 1.8 times the measured one, though two of LaLuO₃ had a third too little. So a rise in κ that comes from adding either may not be real.", "atoms_in_the_cell": {"O": 68, "Si": 11, "Ti": 12, "Zr": 11}, "density_g_per_cm3": 3.77, "youngs_modulus_gpa": 80.825, "mean_coordination": 5.0, "mean_bond_length_angstrom": 1.921, "formation_energy_ev_per_atom": -3.258, "bulk_modulus_gpa": 63.112, "shear_modulus_gpa": 31.412, "failures": [], "structure_from_the_learned_potential": {"cubic_cell_side_angstrom": 10.943, "positions_angstrom": {"O": [[6.072, 7.977, 7.429], [9.09, 4.27, 9.225], [4.749, 7.244, 5.231], [7.797, 6.465, 4.737], [10.17, 0.685, 8.698], [0.984, 3.62, 5.102], [4.377, 1.916, 8.69], [0.999, 9.239, 2.993], [8.323, 2.189, 8.419], [1.163, 7.376, 8.145], [6.212, 10.907, 7.957], [9.439, 7.79, 6.309], [2.731, 2.626, 0.446], [6.413, 1.304, 4.194], [4.485, 2.345, 2.325], [10.084, 10.451, 1.441], [1.926, 0.634, 3.605], [0.992, 6.515, 2.893], [8.53, 5.603, 0.553], [8.233, 0.597, 6.357], [7.626, 3.59, 2.002], [7.762, 0.379, 10.211], [6.608, 9.641, 4.984], [2.348, 4.654, 9.321], [1.739, 1.037, 6.476], [0.391, 4.775, 7.374], [3.377, 8.965, 7.357], [10.253, 4.344, 2.368], [9.826, 7.855, 3.811], [6.451, 5.132, 7.089], [6.306, 2.503, 7.041], [4.495, 0.558, 6.386], [9.4, 3.449, 6.132], [5.862, 8.516, 10.112], [8.471, 10.317, 3.499], [2.132, 0.107, 9.3], [8.691, 9.565, 7.783], [2.549, 5.699, 0.738], [3.981, 6.669, 9.356], [9.622, 2.443, 0.159], [3.719, 10.027, 4.643], [6.623, 5.607, 9.641], [6.657, 3.73, 4.601], [6.97, 1.194, 1.755], [4.595, 4.638, 10.911], [2.776, 3.856, 6.95], [3.263, 5.088, 4.575], [1.867, 3.78, 2.474], [0.864, 2.611, 8.65], [0.062, 5.182, 10.878], [1.918, 7.735, 5.618], [0.775, 9.629, 7.349], [6.647, 2.861, 10.493], [9.399, 6.74, 9.276], [3.418, 2.532, 4.788], [9.207, 1.939, 3.665], [5.29, 0.519, 10.871], [6.112, 6.917, 1.378], [5.452, 9.699, 2.259], [8.073, 8.903, 0.873], [0.25, 1.764, 1.996], [2.741, 0.16, 1.231], [10.334, 5.621, 5.078], [10.159, 9.246, 10.038], [5.48, 4.676, 2.59], [10.439, 10.486, 5.123], [10.467, 7.867, 1.262], [3.328, 7.793, 2.897]], "Si": [[9.344, 6.85, 4.996], [5.33, 1.305, 7.559], [9.54, 5.497, 10.261], [3.335, 5.499, 10.243], [2.586, 3.796, 5.336], [0.133, 7.882, 2.754], [1.615, 3.971, 8.093], [10.722, 4.331, 5.933], [9.666, 9.155, 0.608], [1.893, 8.395, 7.141], [6.703, 1.278, 0.121]], "Ti": [[1.995, 1.793, 2.037], [2.97, 0.817, 5.256], [9.936, 2.472, 9.371], [0.951, 0.437, 8.05], [3.112, 6.98, 4.478], [0.802, 5.152, 1.645], [6.318, 8.6, 0.918], [6.724, 10.639, 3.332], [8.107, 0.221, 8.409], [5.719, 7.141, 8.975], [9.381, 2.878, 2.003], [6.163, 2.745, 2.935]], "Zr": [[3.734, 4.172, 1.776], [8.727, 9.713, 5.609], [7.953, 2.296, 5.413], [3.5, 1.11, 10.348], [10.502, 0.17, 3.257], [5.081, 9.362, 6.368], [3.042, 9.768, 2.785], [10.237, 8.211, 8.358], [6.133, 5.6, 5.266], [6.664, 5.079, 0.794], [7.078, 3.814, 8.607]]}}, "structure_relaxed_by_dft": {"cubic_cell_side_angstrom": 10.942, "positions_angstrom": {"O": [[6.012, 7.939, 7.513], [9.128, 4.271, 9.18], [4.783, 7.205, 5.25], [7.795, 6.483, 4.583], [10.169, 0.692, 8.661], [1.01, 3.64, 5.095], [4.31, 1.9, 8.669], [1.009, 9.235, 2.98], [8.327, 2.184, 8.41], [1.155, 7.385, 8.197], [6.183, 10.895, 7.965], [9.374, 7.749, 6.317], [2.682, 2.659, 0.475], [6.413, 1.246, 4.186], [4.496, 2.418, 2.318], [10.065, 10.474, 1.456], [1.939, 0.613, 3.602], [0.957, 6.497, 2.886], [8.514, 5.574, 0.511], [8.189, 0.561, 6.365], [7.62, 3.581, 1.984], [7.746, 0.401, 10.196], [6.611, 9.58, 4.997], [2.401, 4.642, 9.324], [1.75, 1.056, 6.475], [0.435, 4.801, 7.368], [3.373, 8.959, 7.361], [10.221, 4.331, 2.357], [9.862, 7.889, 3.856], [6.673, 5.09, 6.903], [6.284, 2.496, 7.048], [4.502, 0.549, 6.365], [9.481, 3.361, 6.182], [5.831, 8.688, 10.115], [8.487, 10.326, 3.527], [2.093, 0.095, 9.318], [8.69, 9.563, 7.772], [2.524, 5.698, 0.785], [3.953, 6.731, 9.493], [9.64, 2.444, 0.137], [3.706, 9.992, 4.655], [6.568, 5.584, 9.57], [6.723, 3.646, 4.566], [6.98, 1.201, 1.74], [4.578, 4.631, 0.053], [2.816, 3.894, 6.929], [3.3, 5.063, 4.505], [1.858, 3.794, 2.524], [0.888, 2.619, 8.626], [0.072, 5.173, 10.863], [1.913, 7.683, 5.651], [0.774, 9.618, 7.331], [6.669, 2.905, 10.474], [9.377, 6.746, 9.274], [3.428, 2.511, 4.777], [9.185, 1.936, 3.662], [5.26, 0.597, 10.879], [6.059, 6.904, 1.215], [5.409, 9.689, 2.275], [8.032, 8.936, 0.917], [0.252, 1.789, 2.054], [2.759, 0.19, 1.249], [10.274, 5.581, 5.082], [10.102, 9.261, 10.048], [5.53, 4.763, 2.677], [10.455, 10.512, 5.154], [10.414, 7.878, 1.28], [3.33, 7.768, 2.922]], "Si": [[9.321, 6.837, 4.978], [5.304, 1.304, 7.564], [9.553, 5.49, 10.237], [3.328, 5.494, 10.304], [2.615, 3.793, 5.315], [0.131, 7.886, 2.754], [1.654, 3.982, 8.088], [10.745, 4.321, 5.945], [9.626, 9.176, 0.626], [1.889, 8.373, 7.159], [6.695, 1.32, 0.105]], "Ti": [[2.011, 1.832, 2.057], [2.965, 0.793, 5.249], [9.951, 2.471, 9.341], [0.952, 0.424, 8.032], [3.146, 6.976, 4.514], [0.78, 5.132, 1.65], [6.274, 8.62, 0.912], [6.725, 10.58, 3.364], [8.098, 0.223, 8.398], [5.688, 7.209, 9.099], [9.374, 2.849, 1.98], [6.203, 2.701, 2.929]], "Zr": [[3.748, 4.264, 1.91], [8.753, 9.697, 5.606], [8.005, 2.271, 5.415], [3.451, 1.144, 10.362], [10.529, 0.171, 3.264], [5.094, 9.363, 6.413], [3.069, 9.757, 2.776], [10.217, 8.222, 8.367], [6.167, 5.556, 5.105], [6.657, 5.02, 0.746], [7.125, 3.868, 8.502]]}}, "run_times": ["melt and quench on the learned potential PET-MAD-S 1.6 (with VASP's single points, to correct its pressure), 6 runs (96 to 102 atoms): 3,944 to 8,823 s each on 4 vCPUs (AMD EPYC, Intel Xeon).", "r²SCAN+rVV10 relaxation in VASP, 6 runs (96 to 102 atoms): 359 to 9,798 s each on 16 vCPUs (AMD EPYC, Intel Xeon).", "r²SCAN response to a field in VASP, 4 runs (96 to 102 atoms): 942 to 2,407 s each on 16 vCPUs (AMD EPYC, Intel Xeon).", "r²SCAN+rVV10 force constants in VASP, 4 runs (96 to 102 atoms): 300 to 1,232 s each on 16 vCPUs (AMD EPYC, Intel Xeon).", "r²SCAN+rVV10 elastic constants in VASP, 5 runs (96 to 102 atoms): 818 to 1,726 s each on 16 vCPUs (AMD EPYC, Intel Xeon).", "HSE06 levels in VASP, 4 runs (96 to 102 atoms): 186 to 260 s each on 16 vCPUs (AMD EPYC, Intel Xeon).", "r²SCAN optical spectrum in VASP, 4 runs (96 to 102 atoms): 861 to 1,072 s each on 16 vCPUs (AMD EPYC).", "r²SCAN response to a field in VASP (again, by damped steps, as the Born charges had missed their sum rule) (102 atoms): 4,706 s on 16 vCPUs (Intel Xeon).", "r²SCAN+rVV10 elastic constants in VASP, with no result: 1,553 s on 16 vCPUs (AMD EPYC)."]}